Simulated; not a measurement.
{"formula": "KTiVBr6", "space_group": "C2/c", "property": "refractive index and optical absorption", "method": {"name": "r²SCAN+U+rVV10 by independent particles, moved to HSE06's gap, without excitons, local fields, phonons or spin–orbit coupling", "program": "dft", "known_error": "We have no test on magnets, and in our tests on 54 other crystals with direct gaps over 1.2 eV, it missed the refractive index measured below the gap by 3% on average."}, "notes": ["In a magnet one shift for all transitions is crude, and those within an ion's own shell, which colour many such crystals, are missing.", "HSE06 can hold up moments and open a false gap in a compound that is really a metal, as many with one d electron or a mixed valence are.", "The onsets share the error of HSE06's gap. In our tests on 44 magnetic insulators of 3d metals, HSE06 missed the measured gap, mostly an edge of absorption, by 0.7 eV on average, and was usually too wide.", "Coordinates of k are in the reciprocal axes of the conventional cell.", "The remaining notes are on the crystal's structure and ground state.", "The crystal's structure is within 0.1 Å of space group P-31c.", "In our tests on five chlorides and bromides, the gap in r²SCAN with a U was up to 1.5 eV too narrow.", "r²SCAN+U+rVV10 can choose the wrong magnetic order, or give one to a crystal that really has none.", "With a U, an order of the d orbitals can distort a crystal far more than it really does."], "caution": "The crystal's structure or ground state is in some doubt; see the notes after the results.", "values": {"refractive_index_at_long_wavelengths": 1.87, "electronic_permittivity": 3.49, "refractive_index_at_589_nm": 2.0, "refractive_index_at_589_nm_by_polarisation": {"at 8° from c": 1.91, "along b": 2.03, "nearly perpendicular to the bc plane": 2.05}, "birefringence_at_long_wavelengths": 0.055, "birefringence_at_589_nm": 0.145, "abbe_number": null, "onset_of_direct_absorption_at_1_per_μm_eV": 2.21, "onset_above_band_gap_eV": 0.02, "onset_of_direct_absorption_at_10_per_μm_eV": 4.08, "direct_absorption_at_589_nm_per_μm": 0, "efficiency_of_an_ideal_solar_cell_0.5_μm_thick_by_direct_absorption_percent": 10.7}, "structure": {"cell": {"a": 6.782, "b": 11.735, "c": 14.052, "beta": 90.09}, "sites": [["K", "4a", 0, 0, 0], ["Ti", "4e", 0, 0.3335, 0.25], ["V", "4e", 0, 0.6689, 0.25], ["Br", "8f", 0.1325, 0.4988, 0.3558], ["Br", "8f", 0.1796, 0.186, 0.356], ["Br", "8f", 0.1876, 0.183, 0.8577]], "relaxed_in": "r²SCAN+U+rVV10 (U = 1.4 eV on Ti and 1 eV on V)", "starting_structure": "a calculated one from the Alexandria database"}, "ground_state": {"method": "r²SCAN+U+rVV10", "program": "dft", "energy_above_hull_meV_per_atom": 22, "magnetic_order": "ferromagnetic", "kind_of_order_is_decided_in_this_method": false}, "notes_on_the_results": {"notes": ["Every transition is moved up by 0.97 eV, which makes the least direct gap 2.21 eV, as in HSE06. That is also its band gap, to within 0.02 eV.", "The transition across r²SCAN+U+rVV10's least direct gap, at a point near k = (0.5, 0.06, 0.44), is weak: its Kane energy 2|p|²/m is 0.02 eV, as a mean over polarisations. No transition at that point up to 3.0 eV higher has a mean Kane energy of 1 eV.", "Some polarisation reaches 1 per μm at 2.21 eV, and at 2.31 eV all of them do, a spread of 0.10 eV. The first polarisation lies at 36° from c and the last at 11° from c, 47° apart.", "Up to 9 eV, the mean ε₂, smoothed by 0.1 eV, has 7 peaks, of which the lowest in energy and the most prominent are 0.89 at 2.4 eV, 1.7 at 5.1 eV, 3.2 at 6.2 eV and 3.5 at 7.3 eV.", "The mean index doesn't rise from 656 nm to 486, where it is 1.94 and 1.77, so it has no Abbe number.", "Sunlight (AM1.5G) offers 10.7 mA/cm² above the band gap of 2.20 eV, of which a film 500 nm thick on a mirror, with no reflection at its front, absorbs 6.2. With only the radiative loss of a perfect absorber with that gap, a film's efficiency would be 10.7%.", "The remaining notes are on the crystal's structure and ground state.", "The crystal's relaxation began in space group P-31c with 18 atoms in the primitive cell, and didn't keep that symmetry.", "The magnetic order is undecided, since the lowest states are too close to rank with confidence."]}, "run_times": {"this_property": ["HSE06 single point with band energies (18 atoms, 18 k-points, bands at 7 k-points, spin-polarised): 66 s on 32 vCPUs (Intel Xeon).", "r²SCAN+U+rVV10 single point with independent-particle optics (18 atoms, 75 k-points, 198 bands, k·p interpolation between the k-points, spin-polarised): 2.1 min on 16 vCPUs (Intel Xeon).", "r²SCAN+U+rVV10 single point with independent-particle optics (18 atoms, 75 k-points, 1 k-point for the optics, 49 empty bands, spin-polarised): 1.7 min on 16 vCPUs (Intel Xeon).", "Together these used 95 vCPU-minutes."]}}